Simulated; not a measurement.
{"formula": "Rb2TiP2", "space_group": "Ibam", "property": "phonon spectrum", "method": {"name": "harmonic phonons by finite displacements in r²SCAN+rVV10", "program": "The DFT code for the forces and phonopy 4.13 for the interpolation, with our own scripts for the force constants and sums", "known_error": "In our tests of r²SCAN on insulators without moments, the highest optical frequency at Γ, without any longitudinal shift, was typically 1.3% from the measured one (91 crystals) and the entropy at 298 K 1.2% (62), with nine in ten within about 6 and 4%, but one soft polar mode was 30% too low."}, "notes": ["The force constants are from frozen waves at 5 distinct wavevectors, on a superlattice that is at least 12 Å across.", "The LO–TO splitting is from Born charges and ε∞ found by perturbation theory with r²SCAN.", "The sums over the modes are given whether or not the crystal survives to each temperature, and leave out anharmonicity and thermal expansion.", "An instability between the calculated wavevectors could be missed, as could a weak one to a uniform strain.", "The Debye temperature is that of a Debye spectrum with the same mean frequency, and can lie far from the usual one, which rests on the sound waves.", "Wavevectors q are in the reciprocal axes of the conventional cell. After ≡ comes the shortest equivalent one."], "caution": "Some of these results are doubtful; see the notes after them.", "structure": {"cell": {"a": 7.28, "b": 13.443, "c": 6.388}, "sites": [["Rb", "8j", 0.1444, 0.3473, 0], ["Ti", "4a", 0, 0, 0.25], ["P", "8j", 0.1722, 0.0937, 0]], "relaxed_in": "r²SCAN+rVV10", "starting_structure": "a calculated one from the Alexandria database"}, "values": {"has_imaginary_modes": null, "highest_frequency_cm-1": 429, "optical_frequencies_at_gamma_cm-1": [58, 59, 69, 70, 74, 75, 77, 83, 84, 84, 106, 106, 120, 142, 148, 150, 152, 166, 239, 291, 292, 293, 315, 349, 388, 391, 424], "frequencies_at_zone_boundary_cm-1": {"q = (0, 0, 1) ≡ (0, 1, 0)": [13, 19, 20, 51, 57, 60, 69, 73, 74, 80, 85, 89, 96, 111, 114, 117, 147, 149, 149, 152, 161, 237, 291, 292, 294, 315, 350, 391, 406, 427], "q = (1/2, 1/2, 0)": [40, 42, 42, 53, 53, 56, 56, 68, 72, 79, 81, 87, 96, 111, 114, 117, 143, 150, 152, 154, 164, 243, 291, 292, 293, 315, 350, 390, 401, 428], "q = (0, 1/2, 1/2)": [50, 50, 54, 54, 59, 59, 65, 65, 76, 76, 84, 84, 108, 108, 117, 117, 135, 135, 178, 178, 184, 184, 307, 307, 329, 329, 390, 390, 416, 416], "q = (1/2, 0, 1/2)": [51, 51, 53, 53, 58, 58, 65, 65, 76, 76, 86, 86, 103, 103, 119, 119, 135, 135, 178, 178, 188, 188, 307, 307, 331, 331, 392, 392, 406, 406]}, "dispersion_cm-1": {"(ζ, 0, 0)": {"ζ = 0": [0, 0, 0, 58, 60, 69, 70, 74, 75, 77, 83, 84, 84, 106, 120, 132, 142, 148, 150, 152, 166, 239, 291, 292, 293, 315, 349, 391, 406, 424], "ζ = 1/2*": [30, 39, 48, 54, 55, 55, 60, 62, 71, 81, 83, 87, 95, 107, 114, 120, 145, 150, 152, 154, 164, 242, 291, 292, 293, 315, 351, 391, 399, 428], "ζ = 1": [13, 19, 20, 51, 57, 60, 69, 73, 74, 80, 85, 89, 96, 111, 114, 117, 147, 149, 149, 152, 161, 237, 291, 292, 294, 315, 350, 391, 406, 427]}, "(0, ζ, 0)": {"ζ = 0": [0, 0, 0, 58, 59, 69, 70, 75, 76, 77, 83, 84, 84, 106, 106, 139, 142, 150, 150, 152, 166, 239, 291, 292, 293, 315, 349, 388, 407, 424], "ζ = 1/2*": [8, 16, 40, 47, 55, 64, 65, 75, 75, 80, 84, 86, 88, 105, 115, 128, 146, 149, 150, 152, 163, 238, 291, 292, 294, 315, 350, 389, 407, 426], "ζ = 1": [13, 19, 20, 51, 57, 60, 69, 73, 74, 80, 85, 89, 96, 111, 114, 117, 147, 149, 149, 152, 161, 237, 291, 292, 294, 315, 350, 391, 406, 427]}, "(0, 0, ζ)": {"ζ = 0": [0, 0, 0, 58, 59, 69, 70, 74, 75, 77, 83, 84, 89, 106, 106, 120, 142, 148, 150, 152, 166, 239, 291, 292, 315, 349, 388, 391, 412, 424], "ζ = 1/2*": [38, 46, 54, 56, 59, 62, 67, 68, 77, 77, 83, 86, 100, 111, 116, 121, 135, 136, 177, 179, 181, 187, 306, 307, 329, 330, 389, 393, 409, 419], "ζ = 1": [13, 19, 20, 51, 57, 60, 69, 73, 74, 80, 85, 89, 96, 111, 114, 117, 147, 149, 149, 152, 161, 237, 291, 292, 294, 315, 350, 391, 406, 427]}}, "density_of_states": {"bin_width_cm-1": 25, "percent_of_modes": [1, 7, 21, 12, 12, 9, 3, 5, 1, 2, 0, 4, 6, 4, 1, 6, 5, 1]}, "mean_frequency_cm-1": 167, "mean_frequency_by_element_cm-1": {"Rb": 70, "Ti": 252, "P": 223}, "debye_temperature_of_the_mean_frequency_K": 321, "widest_gap_cm-1": 48, "branch_groups": [{"branches": 22, "range_cm-1": [0, 243], "kinetic_energy_percent": {"Rb": 54, "P": 32, "Ti": 13}}, {"branches": 8, "range_cm-1": [291, 429], "kinetic_energy_percent": {"P": 61, "Ti": 39}}], "zero_point_energy_meV_per_atom": 31.2, "vibrational_free_energy_meV_per_atom": {"50 K": 30, "100 K": 24, "200 K": 0, "298 K": -35, "600 K": -183, "1000 K": -439}, "vibrational_entropy_J_per_K_mol_atoms": {"50 K": 6.8, "100 K": 16.1, "200 K": 29.2, "298 K": 38.1, "600 K": 54.9, "1000 K": 67.4}, "isochoric_heat_capacity_J_per_K_mol_atoms": {"50 K": 10.3, "100 K": 16.3, "200 K": 21.4, "298 K": 23.1, "600 K": 24.4, "1000 K": 24.8}, "isochoric_specific_heat_at_298_K_J_per_g_K": 0.411, "mean_on_site_force_constant_N_per_m": {"Rb": 28, "Ti": 225, "P": 114}, "rms_displacement_along_one_axis_at_298_K_Å": null, "rms_displacement_along_one_axis_at_0_K_Å": null, "rms_displacement_by_axis_at_298_K_Å": null}, "ground_state": {"method": "r²SCAN+rVV10", "program": "dft", "energy_above_hull_meV_per_atom": 0, "magnetic_order": "none"}, "notes_on_the_results": {"notes": ["No mode is imaginary at the wavevectors that were calculated. Between them the interpolation dips to 7i cm⁻¹ in a few modes, which is probably its own error.", "The optical frequencies at Γ are without the shift of the longitudinal modes, which takes none above the highest.", "The zone's boundary is listed only where a wave doubles the cell. The softest mode there has 56% of its kinetic energy on Rb, 25% on P and 19% on Ti, and moves the atoms mostly along c.", "The displacements are unsettled and may be far off, and the sums at 50 to 200 K are less sure than the rest, since they rest on the longest waves, which the interpolation makes too soft.", "A mode at Γ or on the zone's boundary is too soft, beside the calculation's noise, to be sure of its frequency or that it's real.", "The dispersion's lines are in the reciprocal axes of the conventional cell, and run from Γ up to the wave that doubles the primitive cell. A point with * is interpolated, which is least sure for the lowest branches, and can make a real mode imaginary. At ζ = 0 the longitudinal modes have their shift for that direction. Here the interpolation may well make the lowest modes too soft.", "The remaining notes are on the crystal's structure and ground state.", "At its size, the gap in r²SCAN+rVV10 is typically 20 to 40% too narrow, by our tests, and can be under half the real one."]}, "run_times": {"this_property": ["r²SCAN+rVV10 single point, 42 runs: from 11 s (10 atoms, 256 k-points) to 62 s (20 atoms, 128 k-points) on 16 vCPUs, summing to 21 min.", "r²SCAN DFPT permittivity and Born charges with their ground state (10 atoms, 135 k-points, further k-points of its own for the field's response): 39 s on 16 vCPUs (AMD EPYC).", "phonopy, phonon spectrum and thermal properties from given force constants (10 atoms): 3 s on 4 vCPUs (Intel Xeon).", "phonopy, phonon density of states from given force constants (10 atoms): 2 s on 4 vCPUs (Intel Xeon).", "phonopy, phonon dispersion from given force constants (10 atoms): 2 s on 4 vCPUs (Intel Xeon).", "Together these used 5.7 vCPU-hours."]}}